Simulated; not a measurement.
{"formula": "Nb5Se4", "space_group": "I4/m", "property": "lattice thermal conductivity", "of": {"temperature_K": 300}, "method": {"name": "harmonic phonons by finite displacements in r²SCAN", "program": "Our DFT code for the forces and phonopy 4.13 for the interpolation, with our own scripts for the force constants and sums", "known_error": "In our tests of r²SCAN, 11 of 136 crystals with a measured structure had an imaginary mode, and in 7 crystals whose lowest mode was at 20i to 73i cm⁻¹, VASP's lay within 9 cm⁻¹ of it."}, "notes": ["The electrons are smeared by 0.15 eV, which weakens any anomaly that comes from the Fermi surface.", "In a metal an imaginary mode can depend on the functional: in our test on a compound without moments, one of about 70i cm⁻¹ in r²SCAN was a real 75 in PBEsol.", "The k-points can move a metal's low modes far: in our tests a denser mesh raised one by half in one metal, and made a large imaginary one real in another.", "Wavevectors q are in the reciprocal axes of the conventional cell."], "structure": {"cell": {"a": 9.943, "c": 3.45}, "sites": [["Nb", "2a", 0, 0, 0], ["Nb", "8h", 0.3048, 0.3737, 0], ["Se", "8h", 0.0589, 0.2809, 0]], "relaxed_in": "r²SCAN", "starting_structure": "a calculated one from the Materials Project"}, "values": {"conductivity_W_per_m_K": null}, "ground_state": {"method": "r²SCAN", "program": "our DFT code", "energy_above_hull_meV_per_atom": 12, "magnetic_order": "none"}, "notes_on_the_results": {"notes": ["No conductivity was calculated, since the Boltzmann equation needs every phonon to be real.", "There are imaginary modes at 1 of the 4 wavevectors that were calculated. The lowest calculated mode is 39i cm⁻¹ at q = (1/2, 0, 1/2). It has 66% of its kinetic energy on Nb and 34% on Se. Nb moves furthest. So the crystal, as calculated, would distort at 0 K, unless zero-point motion prevents it. Heat can make such a structure stable, which harmonic phonons can't show."]}, "run_times": {"this_property": ["Our DFT code, r²SCAN single point, 41 runs: from 16 s (9 atoms, 504 k-points) to 81 s (18 atoms, 252 k-points) on 16 vCPUs, summing to 36 min.", "phonopy, phonon spectrum and thermal properties from given force constants (9 atoms): 2 s on 4 vCPUs (AMD EPYC).", "phonopy, phonon density of states from given force constants (9 atoms): 1 s on 4 vCPUs (AMD EPYC).", "Together these used 9.5 vCPU-hours."]}}